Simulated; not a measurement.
{"formula": "Na3AlCr2S6", "space_group": "C2/m", "property": "refractive index and optical absorption", "method": {"name": "r²SCAN by independent particles, moved to HSE06's gap, without excitons, local fields, phonons or spin–orbit coupling", "program": "dft", "known_error": "We have no test on magnets, and in our tests on 54 other crystals with direct gaps over 1.2 eV, it missed the refractive index measured below the gap by 3% on average."}, "notes": ["In a magnet one shift for all transitions is crude, and those within an ion's own shell, which colour many such crystals, are missing.", "HSE06 can open a false gap in a magnetic chalcogenide, pnictide or intermetallic compound of V, Cr, Fe, Co or Ni that is really a metal, or make a real gap far too wide: in one of our tests three times the measured one.", "The onsets share the error of HSE06's gap. In our tests on 44 magnetic insulators of 3d metals, HSE06 missed the measured gap, mostly an edge of absorption, by 0.7 eV on average, and was usually too wide.", "Coordinates of k are in the reciprocal axes of the conventional cell.", "The remaining notes are on the crystal's structure and ground state.", "r²SCAN can choose the wrong magnetic order, or give one to a crystal that really has none."], "caution": "The crystal's structure or ground state is in some doubt; see the notes after the results.", "structure": {"cell": {"a": 6.179, "b": 10.702, "c": 6.798, "beta": 107.63}, "sites": [["Na", "2a", 0, 0, 0], ["Na", "4g", 0, 0.3322, 0], ["Al", "2d", 0, 0.5, 0.5], ["Cr", "4h", 0, 0.1666, 0.5], ["S", "4i", 0.2346, 0, 0.7012], ["S", "8j", 0.2332, 0.3337, 0.7009]], "relaxed_in": "r²SCAN", "starting_structure": "a calculated one from the Alexandria database"}, "values": {"refractive_index_at_long_wavelengths": 2.45, "electronic_permittivity": 6.02, "refractive_index_at_589_nm": 2.65, "refractive_index_at_589_nm_by_polarisation": {"perpendicular to the ab plane": 2.44, "along a": 2.75, "along b": 2.75}, "birefringence_at_long_wavelengths": 0.216, "birefringence_at_589_nm": 0.305, "abbe_number": 7.9, "onset_of_direct_absorption_at_1_per_μm_eV": 2.83, "onset_above_band_gap_eV": 0.24, "onset_of_direct_absorption_at_10_per_μm_eV": 3.07, "direct_absorption_at_589_nm_per_μm": 0, "efficiency_of_an_ideal_solar_cell_0.5_μm_thick_by_direct_absorption_percent": 5.9}, "ground_state": {"method": "r²SCAN", "program": "dft", "energy_above_hull_meV_per_atom": 10, "magnetic_order": "ferromagnetic", "kind_of_order_is_decided_in_this_method": false}, "notes_on_the_results": {"notes": ["Every transition is moved up by 0.70 eV, which makes the least direct gap 2.82 eV, as in HSE06. The band gap in HSE06 is 2.59 eV, and without phonons nothing is absorbed between the two.", "The transition across r²SCAN's least direct gap, at a point near k = (0.14, 0.44, 0.12), is weak: its Kane energy 2|p|²/m is 0.31 eV, as a mean over polarisations. The first transition at that point whose mean Kane energy is 1 eV or more lies 0.42 eV higher.", "Some polarisation reaches 1 per μm at 2.82 eV, and at 2.94 eV all of them do, a spread of 0.12 eV. The first polarisation lies at 5° from a and the last nearly perpendicular to the ab plane, 86° apart.", "Up to 10 eV, the mean ε₂, smoothed by 0.1 eV, has peaks of 5.5 at 3.5 eV, 5.4 at 4.0 eV, 7.8 at 5.3 eV and 7.1 at 8.9 eV.", "Sunlight (AM1.5G) offers 5.1 mA/cm² above the band gap of 2.59 eV, of which a film 500 nm thick on a mirror, with no reflection at its front, absorbs 2.8 by direct transitions. With only the radiative loss of a perfect absorber with that gap, a film's efficiency would be 5.9%.", "The remaining notes are on the crystal's structure and ground state.", "The magnetic order is undecided, since the lowest states are too close to rank with confidence.", "The gap depends on the order: in r²SCAN and on the same k-points, another state, with opposed spins and no net moment, has a gap that is 0.09 eV wider.", "Without a U, the gap in r²SCAN of a compound with moments on an open d shell can be several times too narrow."]}, "run_times": {"this_property": ["HSE06 single point with band energies (12 atoms, 36 k-points, bands at 7 k-points, spin-polarised): 31 s on 16 vCPUs (Intel Xeon).", "r²SCAN single point with independent-particle optics (12 atoms, 192 k-points, 103 bands, k·p interpolation between the k-points, spin-polarised): 89 s on 16 vCPUs (Intel Xeon).", "r²SCAN single point with independent-particle optics (12 atoms, 192 k-points, 1 k-point for the optics, 29 empty bands, spin-polarised): 57 s on 16 vCPUs (Intel Xeon).", "Together these used 47 vCPU-minutes."]}}